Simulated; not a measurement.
{"formula": "Ba8PdAu2", "space_group": "C2/m", "property": "electric field gradients and quadrupole couplings", "method": {"name": "r²SCAN", "program": "our DFT code", "known_error": "In our tests on 74 crystals, 83 quadrupole couplings of various elements lay typically 10% from the measured ones, and within 25% four times in five, though small ones can be far off."}, "notes": ["The gradients are for atoms at rest. Vzz is the tensor's principal value of largest size. A coupling is the size of eQVzz/h, for the isotope's tabulated quadrupole moment Q (Stone, IAEA, INDC(NDS)-0833, 2021). A site's number counts its element's sites in the structure's order. The gradients are calculated with harder PAW data than usual, which can change the gradients at elements other than Au by about a tenth.", "Spin–orbit coupling is left out, which can move the gradients at and beside Au. In our tests it moved some heavy elements' by next to nothing, and Bi's in Bi₂Se₃ by over half.", "The gradient at Pd is what is left of large parts that cancel. In our repeats of gradients over 0.3 × 10²¹ V/m² that passed our other checks, our DFT code's and VASP's sizes differed by over a quarter at 3 of 36 sites of Pd and 12 of 55 of Pt."], "caution": "Some of these results are doubtful; see the notes after them.", "values": {"sites": {"Ba1": {"Vzz_1e21_V_per_m2": -7.79, "asymmetry": 0.72, "isotope": "137Ba", "quadrupole_coupling_size_MHz": 44.5, "highest_NQR_line_MHz": 24.1}, "Ba2": {"Vzz_1e21_V_per_m2": 5.65, "asymmetry": 0.42, "isotope": "137Ba", "quadrupole_coupling_size_MHz": 32.2, "highest_NQR_line_MHz": 16.6}, "Ba3": {"Vzz_1e21_V_per_m2": 2.72, "asymmetry": 0.65, "isotope": "137Ba", "quadrupole_coupling_size_MHz": 15.5, "highest_NQR_line_MHz": 8.29}, "Ba4": {"Vzz_1e21_V_per_m2": -3.28, "asymmetry": 0.84, "isotope": "137Ba", "quadrupole_coupling_size_MHz": 18.7, "highest_NQR_line_MHz": 10.4}, "Pd": {"Vzz_1e21_V_per_m2": -8.58, "asymmetry": 0.59, "isotope": "105Pd", "quadrupole_coupling_size_MHz": 137, "highest_NQR_line_MHz": 38.8}}}, "structure": {"cell": {"a": 22.577, "b": 5.527, "c": 7.846, "beta": 97.85}, "sites": [["Ba", "4i", 0.0782, 0, 0.3691], ["Ba", "4i", 0.1687, 0, 0.9528], ["Ba", "4i", 0.286, 0, 0.6511], ["Ba", "4i", 0.4474, 0, 0.1823], ["Pd", "2a", 0, 0, 0], ["Au", "4i", 0.2918, 0, 0.2396]], "relaxed_in": "r²SCAN", "starting_structure": "a calculated one from the Alexandria database"}, "ground_state": {"method": "r²SCAN", "program": "our DFT code", "energy_above_hull_meV_per_atom": 87, "magnetic_order": "none"}, "notes_on_the_results": {"notes": ["By Löwdin's projections, Au's d orbitals hold 9.68 electrons, and dxy + dx²−y² − (dxz + dyz)/2 − dz² is −0.01, with z along the axis of Vzz. These counts move charge from anions to cations, so they compare only between sites with like neighbours, and to about 0.03 electron. A positive imbalance makes Vzz more positive, but uneven p orbitals, which aren't counted, often outweigh it.", "At Ba1, Ba2, Ba3, Ba4 and Pd, a coarser mesh of k-points may change the gradient by up to a quarter, or by 0.04 × 10²¹ V/m² where it is small.", "Where the asymmetry is near 1, Vzz's sign and axis say little.", "The remaining notes are on the crystal's structure and ground state.", "Another structure of this formula, one from Alexandria in space group C2/m too but with its atoms arranged differently, lies 64 meV per atom below the crystal."]}, "run_times": {"this_property": ["Our DFT code, r²SCAN single point with electric field gradients, 2 runs (11 atoms, 800 eV cutoff): 70 s (216 k-points) and 2.1 min (392 k-points) on 16 vCPUs (Intel Xeon).", "Our DFT code, r²SCAN single point (11 atoms, 200 k-points): 28 s on 16 vCPUs (Intel Xeon).", "Together these used 59 vCPU-minutes."]}}